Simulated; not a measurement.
{"formula": "Rb2Mg3SiAs4", "space_group": "C222", "property": "refractive index and optical absorption", "method": {"name": "r²SCAN+rVV10 by independent particles, moved to HSE06's gap, without excitons, local fields, phonons or spin–orbit coupling", "program": "dft", "known_error": "In our tests on 54 crystals with direct gaps over 1.2 eV, it missed the refractive index measured below the gap by 3% on average, while Abbe numbers were about a quarter too high, and absorption near the edge was often only half the measured."}, "notes": ["The onsets share the error of HSE06's gap. In our tests on 150 semiconductors to which it gave 1 to 4 eV, HSE06 missed the measured gap by 0.3 eV on average, and was up to about 1 eV too narrow in ionic ones.", "The remaining notes are on the crystal's structure and ground state.", "The gap in r²SCAN+rVV10 is typically 20 to 30% too narrow, by our tests."], "structure": {"cell": {"a": 6.068, "b": 14.427, "c": 6.06}, "sites": [["Rb", "4k", 0.25, 0.25, 0.2513], ["Mg", "2a", 0, 0, 0], ["Mg", "2b", 0, 0.5, 0], ["Mg", "2c", 0.5, 0, 0.5], ["Si", "2d", 0, 0, 0.5], ["As", "8l", 0.2268, 0.1017, 0.7268]], "relaxed_in": "r²SCAN+rVV10", "starting_structure": "a calculated one, made by putting other elements into a structure from the Materials Project or the Crystallography Open Database and relaxing it with the learned potential PET-OMat"}, "values": {"refractive_index_at_long_wavelengths": 2.63, "electronic_permittivity": 6.91, "refractive_index_at_589_nm": 3.08, "refractive_index_at_589_nm_by_polarisation": {"along a": 3.11, "along b": 3.0, "along c": 3.13}, "birefringence_at_long_wavelengths": 0.13, "birefringence_at_589_nm": 0.124, "abbe_number": null, "onset_of_direct_absorption_at_1_per_μm_eV": 2.07, "onset_above_band_gap_eV": 0.38, "onset_of_direct_absorption_at_10_per_μm_eV": 2.33, "direct_absorption_at_589_nm_per_μm": 1.2, "efficiency_of_an_ideal_solar_cell_0.5_μm_thick_by_direct_absorption_percent": 16.9}, "ground_state": {"method": "r²SCAN+rVV10", "program": "dft", "energy_above_hull_meV_per_atom": 0, "magnetic_order": "none"}, "notes_on_the_results": {"notes": ["Every transition is moved up by 0.29 eV, which makes the least direct gap 1.97 eV, as in HSE06. The band gap in HSE06 is 1.69 eV, and without phonons nothing is absorbed between the two.", "The transition across r²SCAN+rVV10's least direct gap, at Γ, is weak: its Kane energy 2|p|²/m is 0.99 eV, as a mean over polarisations (3.0 along a, 0.00 along b and 0.00 along c). The first transition at that point whose mean Kane energy is 1 eV or more lies 0.05 eV higher.", "Some polarisation reaches 1 per μm at 2.02 eV, and at 2.15 eV all of them do, a spread of 0.13 eV. By axis, it is first reached at 2.02 eV along a, 2.15 eV along b and 2.05 eV along c.", "Up to 9 eV, the mean ε₂, smoothed by 0.1 eV, has peaks of 2.7 at 2.4 eV and 15 at 4.7 eV.", "Light of 589 nm lies above the direct gap, so the index there is the real part of a complex one, which we haven't tested and which can change fast with the wavelength. The mean index doesn't rise from 656 nm to 486, where it is 2.92 and 2.92, so it has no Abbe number.", "Sunlight (AM1.5G) offers 22.6 mA/cm² above the band gap of 1.69 eV, of which a film 500 nm thick on a mirror, with no reflection at its front, absorbs 13.3 by direct transitions. With only the radiative loss of a perfect absorber with that gap, a film's efficiency would be 16.9%."]}, "run_times": {"this_property": ["HSE06 single point with band energies (10 atoms, 75 k-points, bands at 8 k-points): 20 s on 16 vCPUs (AMD EPYC).", "r²SCAN+rVV10 single point with independent-particle optics (10 atoms, 64 k-points, 32-point k-mesh for the optics, 105 bands, k·p interpolation between the k-points): 2.0 min on 4 vCPUs (Intel Xeon).", "r²SCAN+rVV10 single point with independent-particle optics (10 atoms, 64 k-points, 1 k-point for the optics, 19 empty bands): 60 s on 4 vCPUs (Intel Xeon).", "Together these used 17 vCPU-minutes."]}}